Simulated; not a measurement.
{"formula": "BaSr2Y2Cu2PtO10", "space_group": "Cm", "property": "band gap and magnetic moments under pressure", "method": {"name": "r²SCAN, from cells of slightly less and more volume with the shape and atoms relaxed, at 0 K", "program": "dft", "known_error": "In our tests of r²SCAN on nine mostly stiff crystals without moments, the gap's dE/d ln V was on average 1.0 eV from the measured one and its dE/dP 7 meV per GPa, though a soft crystal's error per GPa can be many times that, and those tests say nothing of a magnet's slopes."}, "notes": ["The slopes leave out spin–orbit coupling, which can change them.", "The remaining notes are on the crystal's structure and ground state.", "r²SCAN binds monovalent Cu in oxides too weakly against divalent Cu and the metal, by about 0.1 eV for each Cu atom in our test against measurement. So it makes Cu₂O unstable against CuO and Cu, though the real one is stable.", "r²SCAN can choose the wrong magnetic order, or give one to a crystal that really has none."], "caution": "Some of these results are doubtful; see the notes after them.", "values": {"gap_slope_with_pressure_meV_per_GPa": -0.1, "gap_slope_with_log_volume_eV": 0.01, "least_direct_gap_slope_with_log_volume_eV": 0.6, "log_moment_slope_with_log_volume": 0.05, "hydrostatic_bulk_modulus_GPa": 110}, "structure": {"cell": {"a": 12.286, "b": 5.685, "c": 7.358, "beta": 105.44}, "sites": [["Ba", "2a", -0.0008, 0, -0.0003], ["Sr", "2a", 0.1498, 0, 0.5272], ["Sr", "2a", 0.2979, 0, 0.0523], ["Y", "2a", 0.4597, 0, 0.6546], ["Y", "2a", 0.8386, 0, 0.4002], ["Cu", "2a", 0.5635, 0, 0.3302], ["Cu", "2a", 0.7353, 0, 0.7245], ["Pt", "2a", 0.6481, 0, 0.0279], ["O", "2a", 0.4771, 0, 0.9811], ["O", "2a", 0.8152, 0, 0.0732], ["O", "4b", 0.1328, 0.2703, 0.8111], ["O", "4b", 0.1695, 0.2706, 0.2458], ["O", "4b", 0.3246, 0.2637, 0.6464], ["O", "4b", 0.474, 0.2358, 0.4069]], "relaxed_in": "r²SCAN", "starting_structure": "a calculated one from the Materials Project"}, "ground_state": {"method": "r²SCAN", "program": "dft", "energy_above_hull_meV_per_atom": 14, "band_gap_eV": 1.43, "band_gap_with_spin_orbit_eV": 1.42, "magnetic_order": "ferrimagnetic"}, "notes_on_the_results": {"notes": ["With 2% less and more volume (steps of 0.02 in ln V), and the shape and atoms relaxed, in the same magnetic order, the pressure changes by +2.32 and −2.08 GPa, which is a bulk modulus of 110 GPa. Each 1% of volume changes a by 0.17%, b by 0.28% and c by 0.50%, and the angles too.", "The r²SCAN gap changes by 0 meV when squeezed and by 0 meV when stretched, so dE/d ln V is 0.01 eV and dE/dP is −0.1 meV per GPa.", "The least direct gap changes by −11 meV when squeezed and by +13 meV when stretched, so its dE/d ln V is 0.60 eV and its dE/dP is −5.5 meV per GPa.", "The integral of the spin density's size, which is 0.13 μB per atom, changes by −0.09% when squeezed and by +0.09% when stretched, so d ln m/d ln V is 0.05.", "A slope of under 1 eV in the volume is within the method's error, so even its sign is unsure.", "The remaining notes are on the crystal's structure and ground state.", "Its opposed Cu moments are equal, as in an antiferromagnet, and it counts as ferrimagnetic only because no symmetry relates their sites.", "Without a U, the gap in r²SCAN of a compound with moments on an open d shell can be several times too narrow."]}, "run_times": {"this_property": ["r²SCAN relaxation in a fixed cell, 7 runs (18 atoms, 192 k-points, spin-polarised): from 62 s (4 steps) to 2.3 min (5 steps) on 16 vCPUs (AMD EPYC), summing to 11 min.", "r²SCAN single point with band energies, 3 runs (18 atoms, 192 k-points, spin-polarised): from 43 s to 64 s (both of those: bands at 60 k-points) on 16 vCPUs (AMD EPYC), summing to 2.5 min.", "Together these used 3.7 vCPU-hours."]}}